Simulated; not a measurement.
{"material": "amorphous SiO₂/largely crystalline HfO₂ with an oxide layer of 75% In and 25% Ho", "family": "dipole layers between amorphous silica and largely crystalline hafnia", "design": {"dopant": "Ho", "codopant": "In", "share": 75}, "added_cations_1e14_per_cm2": {"Ho": 1.81, "In": 5.44}, "method": "Learned potentials made this structure. NEP89 quenched the two films, and PET-MAD relaxed them, and then, with every mass set to 25 u, melted the middle of the stack at 5000 K, held it at 3200 K for 4.5 ps, cooled it to 1400 K in 9 ps and then to 100 K, and relaxed it. r²SCAN in our DFT code at 500 eV (PAW, Γ point, dipole correction) then relaxed it for up to 12 steps, towards 0.12 eV/Å. Atoms tagged 0 stayed where the potentials put them, and those tagged 2 moved as one body. The undoped stacks' and crystalline oxides' values were calculated beforehand in our DFT code, with the same PAW files. A threshold shift is the vacuum step of a blank, which is the same stack with a layer of HfO₂, less this stack's. The learned potential is poor for open 4f shells, so it melted Y in place of Ho, and only the DFT relaxation tells the two apart. There Ho is trivalent, with its 4f electrons held in the core, so their levels are left out of the gap.", "check_against_measurements": "This method missed its check: for six elements, differences between mean shifts were 0.32 V off, where 0.25 was allowed and predicting no change gives 0.44. That supports a large change's direction, and not its size. The other quantities are unchecked. No measured shift was compared for Ho. No measured shift was compared for In.", "limits": "There is no silicon channel, gate metal or fixed charge, and the layer was put at the interface by hand. The potentials have no explicit long-range electrostatics. PET-MAD's energies favour large dipoles more than r²SCAN's do, so it probably exaggerates differences between layers. The slab's free faces can set its gap. The melt's height is fixed by an assumed volume for each oxide, which the added thickness mostly repeats.", "note": "This is one small glass. Its step scatters from glass to glass by 0.6 to 1.2 V, depending on the layer, so only the mean of many is a prediction. A state's shares are as our DFT code divides it among the atoms, and another division would give other shares.", "caution": "Some of these results are doubtful; see the notes after them.", "zero_of_the_shifts": "The blank only adds HfO₂ to HfO₂, which should shift nothing, yet its vacuum step lies 0.26 ± 0.05 V from that of the stack with no layer, for an unknown cause. So the zero of these shifts is unsure by about that much, and those from the blank were mostly more negative than the measured ones. This layer's mean shift is negative from the blank and positive from the stack with no layer, so the calculation doesn't show which way it moves a threshold.", "threshold_shift_of_all_cells_V": {"mean": -0.193, "standard_error": 0.067, "cells": 126, "mean_from_the_stack_with_no_layer": 0.059}, "r2SCAN": {"vacuum_step_hafnia_less_silica_eV": -1.864, "slab_gap_eV": 3.354, "highest_filled_state_shares": {"O": 0.95, "Si": 0.02, "Hf": 0.01, "Ho": 0.0, "In": 0.01}, "lowest_empty_state_shares": {"O": 0.57, "Si": 0.02, "Hf": 0.06, "Ho": 0.01, "In": 0.34}, "threshold_shift_V": 0.575, "largest_force_left_eV_per_angstrom": 0.082, "dopants": {"Ho": {"effective_coordination_number": 4.98, "oxygen_bond_angstrom": 2.242, "share_of_its_oxygens_on_Si": 0.2, "share_of_its_oxygens_on_Hf": 0.7}, "In": {"effective_coordination_number": 4.59, "oxygen_bond_angstrom": 2.102, "share_of_its_oxygens_on_Si": 0.38, "share_of_its_oxygens_on_Hf": 0.52}}, "Si_O_Si_bridges": 44, "oxygens_on_one_Si": 8, "O_O_bonds": 0}, "structure_from_the_learned_potentials": {"cell_angstrom": [10.5, 10.5, 29.0], "elements": "O O O Si O Si Si Si Si O O O Si O O Si O O Si O Si O O Si O Si O Si O Si O O O O O Si O O Si O Si O O O O O O Si O O O O O O O Si O Si Si Si Si O Si O O O O O Si O O O O Hf O Hf Hf O O O O O O O O O Hf Hf O O O Hf O Hf O O O O Hf O Hf O O O Hf O Hf Hf O O O O Hf Hf Hf O Hf Hf O Hf O O O Hf Hf Hf O O O Hf O Hf O O O O O O O O Hf O O O Ho In O O In O O O O O O O Ho In O In O O In In", "tags": "10100111100101111100001100001000111111010101001000010001111010110101010022122122122221112121112222212211211121221221111211112212122111212111122211111111111111111111", "positions_angstrom": [[2.857, 5.253, 10.224], [8.64, 5.703, 7.544], [2.226, 9.815, 9.181], [5.654, 4.928, 6.734], [6.681, 10.021, 8.844], [6.0, 0.989, 9.178], [2.232, 4.927, 13.963], [2.756, 6.375, 11.402], [1.631, 4.826, 9.249], [6.353, 4.644, 8.181], [8.553, 8.902, 7.426], [0.603, 2.365, 12.263], [1.719, 0.686, 8.525], [8.364, 0.39, 12.217], [7.777, 6.204, 12.145], [9.388, 9.944, 11.487], [4.674, 0.772, 10.136], [0.446, 10.282, 11.891], [2.967, 1.622, 5.956], [2.766, 3.223, 5.645], [8.082, 9.222, 8.923], [2.188, 3.916, 8.014], [7.854, 7.757, 9.7], [1.288, 0.877, 12.727], [8.873, 7.211, 5.397], [7.969, 4.474, 8.391], [9.904, 9.843, 5.385], [2.728, 4.519, 6.599], [3.255, 3.781, 13.614], [0.227, 0.651, 5.926], [0.451, 7.987, 6.766], [4.494, 1.259, 5.463], [9.422, 2.093, 10.3], [9.202, 9.961, 9.842], [8.174, 4.306, 9.972], [2.881, 8.363, 9.354], [1.443, 1.669, 9.767], [9.027, 1.649, 14.963], [8.563, 2.838, 6.003], [2.799, 1.092, 12.19], [8.208, 5.837, 5.973], [6.879, 2.009, 10.088], [2.876, 1.287, 7.55], [6.41, 8.354, 11.714], [8.455, 3.114, 7.617], [5.592, 3.574, 5.869], [1.886, 5.872, 12.67], [9.53, 8.482, 6.212], [0.432, 0.506, 7.542], [6.58, 5.996, 5.926], [1.726, 0.815, 5.264], [2.105, 7.656, 10.62], [4.114, 5.325, 6.86], [0.811, 6.047, 8.553], [7.326, 1.817, 5.588], [7.815, 7.596, 11.334], [4.133, 9.474, 12.05], [4.276, 0.555, 11.719], [4.861, 8.222, 11.349], [1.43, 6.865, 7.301], [8.073, 2.864, 10.775], [1.761, 5.754, 6.15], [0.406, 2.543, 10.606], [0.592, 4.083, 10.225], [8.563, 4.352, 5.317], [4.238, 6.823, 11.919], [5.712, 1.647, 7.701], [4.46, 8.318, 9.76], [5.797, 2.002, 6.13], [9.099, 8.398, 11.929], [2.737, 7.598, 7.931], [9.898, 2.016, 5.622], [8.244, 3.106, 21.923], [9.718, 10.105, 23.307], [5.963, 7.02, 17.54], [9.719, 3.105, 23.307], [1.88, 8.355, 22.204], [8.022, 7.573, 15.708], [0.513, 4.853, 23.675], [2.993, 6.605, 21.92], [9.594, 4.473, 19.804], [5.714, 6.607, 21.726], [8.572, 1.356, 23.736], [3.321, 4.855, 23.734], [8.242, 6.608, 21.924], [2.729, 5.859, 15.245], [2.724, 1.76, 17.893], [10.491, 2.734, 19.679], [0.513, 8.356, 23.678], [8.581, 4.638, 15.002], [5.713, 10.105, 21.726], [6.542, 8.97, 16.33], [0.934, 3.058, 17.977], [6.477, 6.706, 19.43], [0.467, 3.104, 21.719], [5.762, 1.355, 23.683], [2.996, 3.105, 21.919], [8.573, 8.357, 23.736], [4.467, 3.104, 23.31], [4.65, 8.114, 19.818], [7.131, 1.356, 22.211], [3.32, 1.356, 23.733], [6.665, 10.047, 14.841], [1.292, 0.744, 14.322], [7.132, 4.856, 22.21], [0.31, 6.238, 17.658], [3.208, 6.693, 19.57], [4.903, 10.199, 19.668], [0.464, 10.104, 21.72], [1.727, 5.272, 20.016], [0.465, 6.606, 21.721], [8.574, 4.858, 23.735], [8.052, 10.139, 19.172], [7.129, 8.357, 22.213], [1.882, 4.854, 22.204], [6.638, 3.368, 17.916], [10.282, 6.236, 19.663], [4.477, 6.467, 16.244], [9.914, 8.775, 19.037], [4.464, 10.105, 23.31], [7.226, 8.535, 20.132], [6.967, 4.867, 20.182], [1.752, 8.192, 20.114], [0.952, 10.04, 19.497], [1.881, 1.356, 22.204], [9.718, 6.606, 23.307], [6.088, 9.957, 18.12], [5.762, 4.854, 23.68], [5.874, 5.502, 15.172], [4.465, 6.604, 23.31], [5.717, 3.104, 21.726], [9.472, 7.795, 17.133], [8.427, 9.69, 17.182], [6.84, 1.09, 20.059], [3.32, 8.355, 23.732], [4.611, 5.218, 19.314], [0.513, 1.356, 23.675], [4.314, 1.801, 19.229], [3.001, 7.011, 17.633], [3.439, 0.716, 16.332], [5.626, 3.416, 19.513], [2.992, 10.106, 21.92], [8.241, 10.106, 21.923], [5.761, 8.355, 23.685], [4.003, 2.079, 14.627], [6.976, 3.828, 16.017], [4.553, 8.339, 15.732], [5.228, 1.286, 12.77], [1.527, 4.725, 16.774], [1.037, 0.35, 17.55], [8.448, 6.717, 18.676], [8.078, 3.094, 12.387], [0.846, 4.318, 14.661], [3.21, 3.391, 16.751], [6.078, 2.405, 14.956], [9.605, 0.94, 19.5], [2.626, 9.221, 16.664], [7.183, 1.157, 13.671], [1.646, 1.458, 20.064], [7.569, 6.227, 14.14], [0.433, 8.759, 16.092], [3.031, 10.06, 18.764], [9.678, 3.283, 13.835], [10.262, 0.266, 15.814]]}, "structure_after_r2SCAN": {"cell_angstrom": [10.5, 10.5, 29.0], "elements": "O O O Si O Si Si Si Si O O O Si O O Si O O Si O Si O O Si O Si O Si O Si O O O O O Si O O Si O Si O O O O O O Si O O O O O O O Si O Si Si Si Si O Si O O O O O Si O O O O Hf O Hf Hf O O O O O O O O O Hf Hf O O O Hf O Hf O O O O Hf O Hf O O O Hf O Hf Hf O O O O Hf Hf Hf O Hf Hf O Hf O O O Hf Hf Hf O O O Hf O Hf O O O O O O O O Hf O O O Ho In O O In O O O O O O O Ho In O In O O In In", "tags": "10100111100101111100001100001000111111010101001000010001111010110101010022122122122221112121112222212211211121221221111211112212122111212111122211111111111111111111", "positions_angstrom": [[2.873, 5.297, 10.182], [8.64, 5.703, 7.544], [2.252, 9.831, 9.173], [5.654, 4.928, 6.734], [6.681, 10.021, 8.844], [5.987, 0.979, 9.152], [2.184, 4.961, 13.766], [2.703, 6.419, 11.346], [1.639, 4.832, 9.238], [6.353, 4.644, 8.181], [8.553, 8.902, 7.426], [0.575, 2.325, 12.21], [1.719, 0.686, 8.525], [8.452, 0.394, 12.184], [7.855, 6.112, 11.966], [9.419, 9.906, 11.445], [4.637, 0.756, 10.057], [0.49, 10.222, 11.795], [2.967, 1.622, 5.956], [2.766, 3.223, 5.645], [8.082, 9.222, 8.923], [2.188, 3.916, 8.014], [7.839, 7.754, 9.648], [1.278, 0.844, 12.644], [8.873, 7.211, 5.397], [7.969, 4.474, 8.391], [9.904, 9.843, 5.385], [2.728, 4.519, 6.599], [3.232, 3.873, 13.335], [0.227, 0.651, 5.926], [0.451, 7.987, 6.766], [4.494, 1.259, 5.463], [9.42, 2.101, 10.22], [9.224, 9.941, 9.812], [8.181, 4.307, 9.96], [2.891, 8.378, 9.333], [1.452, 1.672, 9.759], [8.958, 1.788, 14.859], [8.563, 2.838, 6.003], [2.799, 1.086, 12.159], [8.208, 5.837, 5.973], [6.869, 1.985, 10.07], [2.876, 1.287, 7.55], [6.412, 8.236, 11.721], [8.455, 3.114, 7.617], [5.592, 3.574, 5.869], [1.731, 5.927, 12.534], [9.53, 8.482, 6.212], [0.432, 0.506, 7.542], [6.58, 5.996, 5.926], [1.726, 0.815, 5.264], [2.073, 7.705, 10.578], [4.114, 5.325, 6.86], [0.811, 6.047, 8.553], [7.326, 1.817, 5.588], [7.832, 7.55, 11.259], [4.205, 9.516, 12.042], [4.272, 0.584, 11.641], [4.856, 8.214, 11.358], [1.43, 6.865, 7.301], [8.067, 2.853, 10.708], [1.761, 5.754, 6.15], [0.396, 2.546, 10.564], [0.61, 4.089, 10.227], [8.563, 4.352, 5.317], [4.152, 6.865, 11.952], [5.712, 1.647, 7.701], [4.462, 8.301, 9.769], [5.797, 2.002, 6.13], [9.086, 8.372, 11.892], [2.737, 7.598, 7.931], [9.898, 2.016, 5.622], [8.227, 3.234, 21.546], [9.701, 10.233, 22.93], [5.936, 7.181, 17.196], [9.703, 3.233, 22.93], [1.864, 8.483, 21.827], [7.99, 7.698, 15.379], [0.497, 4.981, 23.298], [2.977, 6.733, 21.543], [9.575, 4.596, 19.467], [5.698, 6.735, 21.349], [8.556, 1.484, 23.359], [3.304, 4.983, 23.357], [8.225, 6.736, 21.547], [2.707, 5.916, 15.008], [2.71, 1.844, 17.579], [10.447, 2.848, 19.32], [0.496, 8.484, 23.301], [8.606, 4.76, 14.844], [5.696, 10.233, 21.349], [6.492, 9.077, 15.998], [0.896, 3.138, 17.634], [6.447, 6.842, 19.071], [0.45, 3.232, 21.342], [5.745, 1.483, 23.306], [2.979, 3.233, 21.542], [8.556, 8.485, 23.359], [4.45, 3.232, 22.933], [4.637, 8.239, 19.466], [7.114, 1.484, 21.834], [3.303, 1.484, 23.356], [6.58, 10.138, 14.506], [1.239, 0.669, 14.228], [7.115, 4.984, 21.833], [0.29, 6.346, 17.349], [3.182, 6.849, 19.19], [4.888, 10.324, 19.301], [0.448, 10.232, 21.344], [1.721, 5.398, 19.639], [0.448, 6.734, 21.344], [8.557, 4.986, 23.358], [8.03, 10.268, 18.815], [7.112, 8.484, 21.836], [1.866, 4.981, 21.827], [6.698, 3.358, 17.676], [10.232, 6.367, 19.322], [4.441, 6.587, 15.943], [9.885, 8.889, 18.686], [4.448, 10.233, 22.934], [7.203, 8.665, 19.763], [6.913, 5.0, 19.814], [1.732, 8.311, 19.749], [0.937, 10.146, 19.126], [1.865, 1.484, 21.826], [9.701, 6.734, 22.93], [6.075, 10.104, 17.758], [5.745, 4.982, 23.303], [5.844, 5.55, 14.944], [4.448, 6.732, 22.933], [5.7, 3.232, 21.348], [9.449, 7.875, 16.785], [8.412, 9.8, 16.824], [6.832, 1.193, 19.713], [3.303, 8.483, 23.355], [4.594, 5.377, 18.858], [0.496, 1.484, 23.298], [4.292, 1.904, 18.924], [2.96, 7.23, 17.281], [3.454, 0.843, 16.017], [5.561, 3.558, 19.16], [2.976, 10.233, 21.543], [8.225, 10.234, 21.546], [5.744, 8.483, 23.308], [4.035, 2.23, 14.392], [7.001, 3.914, 15.811], [4.516, 8.433, 15.368], [5.231, 1.417, 12.594], [1.536, 4.831, 16.56], [1.023, 0.444, 17.211], [8.415, 6.827, 18.332], [8.058, 3.085, 12.316], [0.855, 4.313, 14.509], [3.244, 3.509, 16.524], [6.064, 2.517, 14.773], [9.587, 1.055, 19.122], [2.58, 9.373, 16.228], [7.182, 1.292, 13.49], [1.62, 1.578, 19.695], [7.528, 6.274, 13.929], [0.418, 8.808, 15.79], [3.019, 10.174, 18.384], [9.675, 3.358, 13.717], [10.134, 0.307, 15.602]]}, "notes_on_the_results": {"known_limit": "Where our DFT code holds a lanthanide's 4f shell in the core, it uses pslibrary's PAW files with an added f projector. That projector was set by agreement with VASP, so a repeat in VASP isn't wholly independent. "}, "run_times": ["melt and quench of 2 cells with the learned potential PET-MAD, 64 runs (164 atoms): 1,989 to 6,169 s each on 4 vCPUs (AMD EPYC, Intel Xeon).", "r²SCAN relaxation in our DFT code, 128 runs (164 atoms): 141 to 1,187 s each on 16 vCPUs (AMD EPYC, Intel Xeon).", "HSE06 single point in our DFT code, 4 runs (164 atoms): 423 to 1,317 s each on 16 vCPUs (AMD EPYC, Intel Xeon)."]}